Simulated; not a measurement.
{"fragment": "Mo(CH3C(CH2)(CH3)N)((CH3)3CN)(N(CH3)2)2", "formula": "MoC12H29N4", "face": "Mo(110)", "about": "Part of a network of reactions for the thermal atomic layer deposition of Mo on itself. The slab was cut from the crystal at rev-vdW-DF2's lattice (a = 3.149 Å), and is 6.7 Å thick, with its lowest 50% of atoms held. In rev-vdW-DF2's tests of this slab with Cl, CO and an adatom, a finer k-mesh than the energies' moved an energy of adsorption by up to 0.03 eV (1.5%), a wider cell (where the site was the same) by 0.02 eV (0.8%), and more held layers by 0.02 eV (0.9%), where the percentages are of those energies' mean size. ", "method": "Plane-wave PAW DFT. rev-vdW-DF2 made the structures and vibrations, from starts that learned potentials proposed, and r²SCAN+rVV10, optB88-vdW and RPBE are single points on those structures. optB88-vdW is close kin to rev-vdW-DF2, so their agreement shows little, and RPBE has no dispersion, so it binds large fragments too weakly. A star marks what is adsorbed. Each fragment is alone in its cell on a clean face, where a film that grows is crowded and rough. Energies are electronic, with no zero-point energy unless they say so. The slab is Mo100, with its lowest 50 atoms held, in a cell of 1.75 nm² by 27.5 Å, with a dipole correction. Its k-mesh is 2×2 shifted for structures and 3×3 for energies, which are extrapolated from a Gaussian smearing of 0.2 eV. Each energy had a search for lower electronic states. rev-vdW-DF2's also tested for a magnet, and the other methods have spin only where it found one. Free molecules and solids were relaxed in rev-vdW-DF2 too, in cells and meshes of their own, and each method has one cutoff for them and the slab. Atoms count as bonded within 1.22 times the sum of their covalent radii plus 0.1 Å, and hollows of different stacking aren't told apart. Wavenumbers are with the slab held still, so by the reduced mass the stretch of a bond to one of its atoms is too low, by up to about half where that atom is much the lighter.", "search": "The learned potential PET-MAD relaxed 64 starts, which were made by docking it at random sites. It then tried 32 changes to the lowest. Another learned potential relaxed 96 more starts. DFT relaxed 3 of the proposed structures.", "known_errors": ["Against 9 binding energies of H, O and small molecules on Ru, Rh and Ir, derived from measurements, the mean absolute error was 0.33 eV (29% of the mean size) in rev-vdW-DF2, 0.49 (43%) in r²SCAN+rVV10, 0.33 (29%) in optB88-vdW and 0.29 (25%) in RPBE. In rev-vdW-DF2, all of them were too strong. RPBE's error is mostly that of NH₃ and two alkanes, which it binds too weakly or not at all. In rev-vdW-DF2, 7 differences between them of over 0.2 eV (0.61 on average) were 25% off, and 100% had the right sign. So rev-vdW-DF2 missed our pass mark (0.2 eV and 25%, with differences under 50% off and 85% right in sign). Trends between faces are barely tested. No measured case had a halogen, a precursor or a large ligand, or was on Mo or a compound.", "In all 26 whole reactions that were checked against tabulated enthalpies (of metal halides, carbonyls and RuO₄), all four methods put the way from the gaseous precursor to the film too far uphill, by a mean 1.6 to 1.9 eV a molecule (47% to 57% of the mean size). Their spread doesn't show this error, and how it's shared among the steps is unknown.", "A random 75 early fragments were searched again, about three times as hard and from another seed. In rev-vdW-DF2 that found a state over 0.1 eV lower (3% of a mean formation energy) in 6 of them, by at most 0.8 eV. The larger ones among them had had about 50 to 65 starts on PET-MAD, where later ones have 112."], "first_starts_that_became_something_else_on_PET-MAD": {"Mo(CH3C(CH2)(CH3)N)((CH3)3CN)(N(CH3)2)* + N(CH3)2*": 13, "Mo((CH3)3CN)(N(CH3)2)2* + CH3C(CH2)(CH3)N*": 3, "Mo(CH3C(CH2)(CH3)N)(N(CH3)2)2* + (CH3)3CN*": 3, "Mo((CH3)3CN)2(CH3NCH2)(N(CH3)2)*": 1, "others": 3}, "formation_energy_eV": {"reaction": "Mo(solid) + 12 CH4(g) + 4 NH3(g) → Mo(CH3C(CH2)(CH3)N)((CH3)3CN)(N(CH3)2)2* + 15.5 H2(g)", "rev-vdW-DF2": 6.14, "r²SCAN+rVV10": 7.03, "optB88-vdW": 5.87, "RPBE": 13.1, "range": "7.23 eV, 90% of their mean size (1.16 eV without RPBE)", "signs": "agree"}, "in_rev-vdW-DF2": {"bonded": "Mo to 4 Mo; C to 3 Mo; H to 1 Mo; C to 1 Mo; N to 3 Mo; N to 2 Mo; N to 1 Mo", "bonds_to_the_slab_Å": {"Mo1–Mo(s)": [2.55, 2.67, 2.72, 3.37], "C2–Mo(s)": [2.24, 2.45, 2.55], "H3–Mo(s)": [2.05], "C5–Mo(s)": [2.66], "N14–Mo(s)": [2.21, 2.23, 2.32], "N28–Mo(s)": [2.1, 2.29], "N42–Mo(s)": [2.28]}, "own_bonds_Å": {"C2–H3": 1.15, "C2–C5": 1.57, "C5–C6": 1.53, "C5–C10": 1.53, "Mo1–N14": 2.19, "C5–N14": 1.53, "C15–C19": 1.54, "C19–C20": 1.53, "C19–C24": 1.53, "Mo1–N28": 2.08, "C19–N28": 1.51, "Mo1–N33": 2.02, "C29–N33": 1.45, "N33–C34": 1.46, "Mo1–N42": 2.23, "C38–N42": 1.47, "N42–C43": 1.46}, "bader_charge_e": -2.16, "bader_charges_e": {"Mo1": 1.23, "C2": -0.46, "C5": 0.3, "C6": 0.03, "C10": 0.01, "N14": -1.21, "C15": 0.0, "C19": 0.33, "C20": 0.01, "C24": -0.03, "N28": -1.19, "C29": 0.32, "N33": -1.06, "C34": 0.33, "C38": 0.3, "N42": -1.08, "C43": 0.28}, "work_function_eV": {"clean": 4.84, "with_it": 3.54}, "d_band_centre_of_the_bonded_atoms_when_clean_eV": -0.2, "largest_move_of_a_slab_atom_Å": 0.2, "wavenumbers_cm-1": "53 71 75 84 90 119 119 123 145 147 165 176 184 194 198 201 209 218 224 231 231 244 255 263 272 282 287 296 313 323 332 343 360 364 375 382 397 407 409 445 489 491 497 506 517 519 538 570 624 741 755 762 858 874 892 893 898 899 902 924 972 976 992 998 1011 1021 1045 1050 1072 1089 1093 1101 1125 1127 1130 1147 1169 1181 1189 1195 1205 1290 1326 1331 1346 1350 1353 1363 1366 1367 1376 1378 1383 1391 1394 1398 1408 1410 1415 1421 1428 1429 1433 1439 1442 1448 1454 1458 1474 2442 2644 2648 2712 2777 2786 2829 2846 2851 2852 2880 2881 2888 2901 2918 2947 2950 2965 2973 2983 2996 3009 3011 3011 3014 3023 3031 3032 3071", "poses_and_their_eV_above_it_on_the_structures_mesh": [["Mo to 4 Mo; C to 3 Mo; H to 1 Mo; C to 1 Mo; N to 3 Mo; N to 2 Mo; N to 1 Mo", 0.0], ["Mo to 4 Mo; C to 2 Mo; H to 1 Mo; N to 2 Mo; N to 1 Mo (×2)", 0.23]], "structure_Å": "Mo1 0.00 0.00 2.14; C2 4.46 0.79 1.79; H3 4.66 -0.33 1.96; H4 5.34 1.26 2.28; C5 3.15 1.06 2.62; C6 3.18 0.13 3.84; H7 3.27 -0.92 3.54; H8 4.07 0.39 4.43; H9 2.29 0.26 4.47; C10 3.12 2.49 3.16; H11 4.03 2.68 3.76; H12 2.25 2.64 3.81; H13 3.10 3.25 2.36; N14 1.99 0.77 1.67; C15 -0.58 2.05 4.33; H16 0.43 1.62 4.21; H17 -1.29 1.25 4.57; H18 -0.55 2.74 5.19; C19 -1.03 2.79 3.06; C20 -2.47 3.26 3.28; H21 -2.86 3.82 2.41; H22 -3.16 2.43 3.48; H23 -2.51 3.95 4.15; C24 -0.17 4.04 2.86; H25 -0.66 4.73 2.11; H26 0.85 3.80 2.56; H27 -0.13 4.66 3.77; N28 -0.88 1.86 1.88; C29 1.52 -2.58 3.23; H30 2.21 -2.43 2.37; H31 0.96 -3.51 3.04; H32 2.15 -2.75 4.13; N33 0.65 -1.44 3.40; C34 0.11 -1.42 4.75; H35 -0.73 -0.71 4.84; H36 -0.26 -2.42 5.05; H37 0.88 -1.12 5.48; C38 -2.08 -2.38 2.80; H39 -2.26 -2.38 3.89; H40 -1.18 -2.96 2.58; H41 -2.97 -2.91 2.36; N42 -1.98 -1.01 2.27; C43 -3.18 -0.31 2.75; H44 -3.18 0.74 2.44; H45 -4.13 -0.79 2.38; H46 -3.26 -0.37 3.86; Mo(s) -1.21 -0.99 0.12; Mo(s) -2.04 1.77 0.13; Mo(s) 1.60 -0.80 0.15; Mo(s) 0.67 1.78 0.19; Mo(s) 4.43 -0.89 0.00; Mo(s) 3.37 1.67 0.04; Mo(s) 6.08 1.70 0.04"}, "doubts": ["Some of these results are doubtful; see the notes after them."], "notes_on_the_results": {"doubts": ["In DFT 1 of its 3 starts didn't stay whole, and the lowest of those became Mo(CH3C(CH2)(CH3)N)((CH3)3CN)(N(CH3)2)* + N(CH3)2*, so this minimum may be a high and short-lived one, whose energy is no guide to how strongly the face binds it."]}, "run_times": ["a search for a fragment's poses with the learned potential PET-MAD (146 atoms): 626 s on 16 vCPUs (AMD EPYC).", "relaxations with a learned potential, and not DFT (146 atoms): 24 s on one shared H100.", "rev-vdW-DF2 relaxation of a slab, 4 runs (100 to 146 atoms): 112 to 715 s each on 16 vCPUs (AMD EPYC, Intel Xeon).", "rev-vdW-DF2 single point on a slab, with a search for lower electronic states, 2 runs (100 atoms): 46 to 698 s each on 16 vCPUs (AMD EPYC).", "r²SCAN+rVV10 single point on a slab, with a search for lower electronic states, 2 runs (100 to 146 atoms): 317 to 342 s each on 16 vCPUs (AMD EPYC).", "optB88-vdW single point on a slab, with a search for lower electronic states, 2 runs (100 to 146 atoms): 82 to 136 s each on 16 vCPUs (AMD EPYC).", "RPBE single point on a slab, with a search for lower electronic states, 2 runs (100 to 146 atoms): 78 to 100 s each on 16 vCPUs (AMD EPYC).", "a run of the DFT code that needed more memory (146 atoms): 273 s on 16 vCPUs (AMD EPYC).", "rev-vdW-DF2 single point on a slab, with a search for lower electronic states (146 atoms): 259 s on 32 vCPUs (AMD EPYC).", "rev-vdW-DF2 force constants of an adsorbate by finite differences in the DFT code, 8 runs (146 atoms): 1,202 to 1,538 s each on 16 vCPUs (AMD EPYC)."]}